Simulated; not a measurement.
{"formula": "KMnPO4", "space_group": "P-1", "property": "relaxed structure and formation energy", "method": {"name": "r²SCAN+U (U = 1.7 eV on Mn)", "program": "dft", "known_error": "On oxides and halides with a U in our tests, it missed measured formation enthalpies by 0.03 eV per atom and volumes by 1% on average. Its competing phases and elements may have used any of our builds. Put on one zero, their energies agreed within 0.13 meV per atom in nine of ten, but about one magnetic run in fifty ended in another state."}, "notes": ["A learned potential took the relaxation's first steps, and DFT finished it. No distortion of lower symmetry was looked for, except any that an order of spins or orbitals brings, so the crystal may be unstable against one.", "The hull is built from a list of measured and predicted phases of these elements, in the same method. Most of those were relaxed by a learned potential and then loosely by DFT, which in a few left the potential's cell as it was.", "The energies of the metals with a U, and of O₂, F₂ and Cl₂, each have a shift that is fitted to measured formation enthalpies.", "A label such as K1 counts that element's sites, in the structure's order.", "The formation energy is relative to bcc K, Mn's fitted energy, black P (measured enthalpies usually start from red P or else from white P, which lies higher) and O₂'s fitted energy.", "Our list of phases has no other structure of this formula, so none was compared.", "Its gap is called direct or indirect in the zone of the magnetic cell, which is twice as large as the crystal's primitive cell and folds its bands.", "In our tests on oxides of divalent Mn or Ni, the gap in r²SCAN with a U was mostly too narrow, by up to 1.8 eV.", "r²SCAN+U can choose the wrong magnetic order, or give one to a crystal that really has none."], "caution": "Some of these results are doubtful; see the notes after them.", "values": {"formation_energy_eV_per_atom": -2.49, "energy_above_hull_meV_per_atom": 0, "band_gap_eV": 3.73, "gap_is_direct": false, "least_direct_gap_eV": 3.74, "density_g_per_cm3": 2.99, "volume_Å3_per_atom": 14.97, "magnetic_order": "antiferromagnetic", "kind_of_order_is_decided_in_this_method": true, "net_moment_μB_per_formula_unit": 0.0, "dimensions_of_bonding": 3, "is_polar": false, "nearest_neighbours_Å": {"P–O": 1.54, "Mn–O": 2.03, "K–O": 2.66}, "neighbours": {"K1": "8 O (5 at 2.66 to 2.82 and 3 at 3.22 to 3.55 Å) [2 more O at 3.82 to 3.89 Å]", "K2": "8 O at 2.68 to 3.18 Å [2 more O at 3.75 to 3.80 Å]", "Mn1": "4 O (1 at 2.03, 2 at 2.04 and 1 at 2.05 Å) [MnO₄ tetrahedron, angles 101 to 116°]", "Mn2": "5 O (4 at 2.06 to 2.10 and 1 at 2.51 Å)", "P1 and P2": "4 O at 1.54 to 1.55 Å", "O1, O4, O7 and O8": "1 P at 1.54 to 1.55 Å, 1 Mn at 2.03 to 2.10 Å (P–O–Mn 103 to 132°) and 2 K at 2.68 to 3.13 Å", "O2 and O6": "1 P at 1.54 to 1.55 Å, 1 Mn at 2.04 to 2.06 Å (P–O–Mn 125 to 130°) and 3 K (1 at 2.75 to 2.78 and 2 at 3.18 to 3.55 Å)", "O3": "1 P at 1.54 Å, 1 Mn at 2.04 Å (P–O–Mn 124°) and 1 K at 2.71 Å", "O5": "1 P at 1.55 Å, 2 Mn at 2.08 and 2.51 Å and 1 K at 2.66 Å"}, "shortest_distances_of_other_pairs_Å": {"K–P": 3.36, "K–Mn": 3.59, "Mn–Mn": 3.66, "K–K": 3.88}, "lowest_mixture_of_other_formulas": [{"formula": "KMn4(PO4)3", "space_group": "Pnnm", "share_of_atoms": 0.714, "formation_energy_eV_per_atom": -2.458, "structure_is_from": "the Materials Project"}, {"formula": "K3PO4", "space_group": "Pnma", "share_of_atoms": 0.286, "formation_energy_eV_per_atom": -2.467, "structure_is_from": "the Materials Project"}], "energy_above_that_mixture_meV_per_atom": -29}, "measured": ["Measured on KMnPO4 (phase not stated): density 3.2 g/cm³ (single crystal, 293 K)."], "structure": {"cell": {"a": 5.49, "b": 8.647, "c": 8.846, "alpha": 87.6, "beta": 89.26, "gamma": 87.82}, "sites": [["K", "2i", 0.2175, 0.0079, 0.1702], ["K", "2i", 0.2387, 0.502, 0.3196], ["Mn", "2i", 0.2759, 0.6756, 0.8951], ["Mn", "2i", 0.312, 0.1552, 0.5816], ["P", "2i", 0.2174, 0.7974, 0.5546], ["P", "2i", 0.23, 0.2996, 0.9069], ["O", "2i", -0.0025, 0.7201, 0.4883], ["O", "2i", 0.0392, 0.7413, 0.0627], ["O", "2i", 0.1737, 0.8282, 0.7234], ["O", "2i", 0.2405, 0.4582, 0.8222], ["O", "2i", 0.2641, 0.9531, 0.4667], ["O", "2i", 0.3523, 0.1727, 0.8112], ["O", "2i", 0.3619, 0.3019, 0.0606], ["O", "2i", 0.4491, 0.6941, 0.5328]], "relaxed_in": "r²SCAN+U (U = 1.7 eV on Mn)", "before_relaxation": {"source": "a calculated one from the Materials Project", "space_group": "P-1", "cell": {"a": 5.567, "b": 8.783, "c": 9.057, "alpha": 88.03, "beta": 89.14, "gamma": 87.72}, "sites": [["K", "2i", 0.2176, 0.0051, 0.1767], ["K", "2i", 0.2387, 0.5008, 0.3208], ["Mn", "2i", 0.2725, 0.6763, 0.8962], ["Mn", "2i", 0.3097, 0.1581, 0.5789], ["P", "2i", 0.2189, 0.7961, 0.5563], ["P", "2i", 0.2335, 0.2967, 0.9071], ["O", "2i", 0.0018, 0.7196, 0.4881], ["O", "2i", 0.0342, 0.7432, 0.0612], ["O", "2i", 0.1715, 0.823, 0.7232], ["O", "2i", 0.2438, 0.4568, 0.8296], ["O", "2i", 0.2648, 0.9518, 0.4729], ["O", "2i", 0.3498, 0.1741, 0.8056], ["O", "2i", 0.3699, 0.2921, 0.0569], ["O", "2i", 0.4506, 0.6942, 0.5332]]}}, "notes_on_the_results": {"notes": ["Through its 4 O, Mn1 shares corners with 4 P. Through its 5 O, Mn2 shares edges with 1 Mn and 1 P, and corners with 3 P. Through its 4 O, P1 shares an edge with 1 Mn, and corners with 3 Mn. Through its 4 O, P2 shares corners with 4 Mn. That count leaves out K.", "In rougher runs, whose k-points may differ, another magnetic order lies only 1.5 meV per Mn above the one that is given, and has a gap in r²SCAN+U that is about 0.4 eV narrower.", "Occupations of the d shells' natural orbitals, out of 1 for each spin, with U = 1.7 eV on Mn: Mn1, majority 1.00 × 2, 0.99 × 3 and minority 0.07 × 2, 0.06, 0.04, 0.03; Mn2, majority 1.00 × 2, 0.99 × 3 and minority 0.08, 0.06, 0.05, 0.03, 0.02."]}, "run_times": {"relaxation_and_ground_state": ["The learned potential PET-OMat, first guess at the structure, which DFT may not use (28 atoms): 12 s on 4 vCPUs (AMD EPYC).", "r²SCAN+U single point, 43 runs (spin-polarised): from 10 s (28 atoms, 24 k-points, light settings) to 2.1 min (56 atoms, 60 k-points) on 16 vCPUs (AMD EPYC), summing to 16 min.", "r²SCAN+U relaxation (28 atoms, 24 k-points, spin-polarised, 7 steps): 31 s on 16 vCPUs (AMD EPYC).", "r²SCAN+U single point with band energies, 2 runs (56 atoms, 60 k-points, spin-polarised): 65 s (bands at 14 k-points) and 2.0 min (bands at 36 k-points) on 16 vCPUs (AMD EPYC).", "Together these used 5.3 vCPU-hours."]}}